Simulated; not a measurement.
{"formula": "C20H18O8", "space_group": "P-1", "property": "electric field gradients and quadrupole couplings", "method": {"name": "r²SCAN+rVV10", "program": "dft", "known_error": "In our tests on 74 crystals, 83 quadrupole couplings of various elements lay typically 10% from the measured ones, and within 25% four times in five, though small ones can be far off."}, "notes": ["The gradients are for atoms at rest. Vzz is the tensor's principal value of largest size. A coupling is the size of eQVzz/h, for the isotope's tabulated quadrupole moment Q (Stone, IAEA, INDC(NDS)-0833, 2021). A site's number counts its element's sites in the structure's order.", "Our tests had no ²H. Where water or a CH₃, NH₃ or NH₄ group turns, a measured coupling is an average, and can be far smaller."], "caution": "The crystal's structure or ground state is in some doubt; see the notes after the results.", "values": {"sites": {"C1": {"Vzz_1e21_V_per_m2": 4.09, "asymmetry": 0.23}, "C2": {"Vzz_1e21_V_per_m2": 2.3, "asymmetry": 0.34}, "C3": {"Vzz_1e21_V_per_m2": 3.39, "asymmetry": 0.46}, "C4": {"Vzz_1e21_V_per_m2": 2.49, "asymmetry": 0.26}, "C5": {"Vzz_1e21_V_per_m2": -3.49, "asymmetry": 0.34}, "C6": {"Vzz_1e21_V_per_m2": -3.49, "asymmetry": 0.26}, "C7": {"Vzz_1e21_V_per_m2": 2.96, "asymmetry": 0.49}, "C8": {"Vzz_1e21_V_per_m2": 5.34, "asymmetry": 0.17}, "C9": {"Vzz_1e21_V_per_m2": 1.48, "asymmetry": 0.56}, "C10": {"Vzz_1e21_V_per_m2": 4.4, "asymmetry": 0.45}, "H1": {"Vzz_1e21_V_per_m2": 2.89, "asymmetry": 0.08, "isotope": "2H", "quadrupole_coupling_size_MHz": 0.2, "highest_NQR_line_MHz": 0.154}, "H2": {"Vzz_1e21_V_per_m2": 2.68, "asymmetry": 0.05, "isotope": "2H", "quadrupole_coupling_size_MHz": 0.185, "highest_NQR_line_MHz": 0.141}, "H3": {"Vzz_1e21_V_per_m2": 2.84, "asymmetry": 0.07, "isotope": "2H", "quadrupole_coupling_size_MHz": 0.197, "highest_NQR_line_MHz": 0.151}, "H4": {"Vzz_1e21_V_per_m2": 2.63, "asymmetry": 0.09, "isotope": "2H", "quadrupole_coupling_size_MHz": 0.181, "highest_NQR_line_MHz": 0.14}, "H5": {"Vzz_1e21_V_per_m2": 2.77, "asymmetry": 0.08, "isotope": "2H", "quadrupole_coupling_size_MHz": 0.192, "highest_NQR_line_MHz": 0.147}, "H6": {"Vzz_1e21_V_per_m2": 2.66, "asymmetry": 0.1, "isotope": "2H", "quadrupole_coupling_size_MHz": 0.184, "highest_NQR_line_MHz": 0.143}, "H7": {"Vzz_1e21_V_per_m2": 2.18, "asymmetry": 0.2, "isotope": "2H", "quadrupole_coupling_size_MHz": 0.151, "highest_NQR_line_MHz": 0.121}, "H8": {"Vzz_1e21_V_per_m2": 2.69, "asymmetry": 0.1, "isotope": "2H", "quadrupole_coupling_size_MHz": 0.186, "highest_NQR_line_MHz": 0.144}, "H9": {"Vzz_1e21_V_per_m2": 2.7, "asymmetry": 0.1, "isotope": "2H", "quadrupole_coupling_size_MHz": 0.187, "highest_NQR_line_MHz": 0.145}, "O1": {"Vzz_1e21_V_per_m2": 15.9, "asymmetry": 0.41, "Vzz_axis": "at 31° to its shortest bond (to C)", "isotope": "17O", "quadrupole_coupling_size_MHz": 9.87, "highest_NQR_line_MHz": 2.87}, "O2": {"Vzz_1e21_V_per_m2": -18.7, "asymmetry": 0.31, "Vzz_axis": "at 89° to its shortest bond (to C)", "isotope": "17O", "quadrupole_coupling_size_MHz": 11.6, "highest_NQR_line_MHz": 3.41}, "O3": {"Vzz_1e21_V_per_m2": 13.6, "asymmetry": 0.32, "Vzz_axis": "at 47° to the line to its nearest atom, an H", "isotope": "17O", "quadrupole_coupling_size_MHz": 8.43, "highest_NQR_line_MHz": 2.48}, "O4": {"Vzz_1e21_V_per_m2": -15.1, "asymmetry": 0.19, "Vzz_axis": "at 87° to its shortest bond (to C)", "isotope": "17O", "quadrupole_coupling_size_MHz": 9.33, "highest_NQR_line_MHz": 2.78}}}, "structure": {"cell": {"a": 6.622, "b": 7.678, "c": 9.201, "alpha": 66.39, "beta": 69.65, "gamma": 81.24}, "sites": [["C", "2i", 0.0023, 0.3131, 0.1763], ["C", "2i", 0.0136, 0.8544, 0.4422], ["C", "2i", 0.0312, 0.5367, 0.7572], ["C", "2i", 0.1806, 0.0533, 0.5175], ["C", "2i", 0.1881, 0.7386, 0.8498], ["C", "2i", 0.1969, 0.9069, 0.4588], ["C", "2i", 0.225, 0.4521, 0.7194], ["C", "2i", 0.3087, 0.9145, 0.962], ["C", "2i", 0.3839, 0.6526, 0.809], ["C", "2i", 0.4115, 0.5114, 0.7381], ["H", "2i", 0.0286, 0.7413, 0.3967], ["H", "2i", 0.1101, 0.5024, 0.2565], ["H", "2i", 0.2512, 0.339, 0.6722], ["H", "2i", 0.2372, 0.018, 0.0191], ["H", "2i", 0.3232, 0.0923, 0.5292], ["H", "2i", 0.3609, 0.7865, 0.0499], ["H", "2i", 0.3855, 0.7188, 0.379], ["H", "2i", 0.4452, 0.9736, 0.8499], ["H", "2i", 0.4757, 0.3125, 0.1735], ["O", "2i", 0.1409, 0.8676, 0.9185], ["O", "2i", 0.1795, 0.2381, 0.1371], ["O", "2i", 0.3874, 0.8195, 0.4237], ["O", "2i", 0.4065, 0.5636, 0.3055]], "relaxed_in": "r²SCAN+rVV10", "starting_structure": "a measured one from the Crystallography Open Database"}, "ground_state": {"method": "r²SCAN+rVV10", "program": "dft", "energy_above_hull_meV_per_atom": 277, "magnetic_order": "none"}, "notes_on_the_results": {"notes": ["By Löwdin's projections, O1's p orbital along the axis of Vzz holds 1.26 electrons, and the two across it 1.70 each on average; O2's p orbital along the axis of Vzz holds 1.85 electrons, and the two across it 1.42 each on average; O4's p orbital along the axis of Vzz holds 1.83 electrons, and the two across it 1.47 each on average. These counts move charge from anions to cations, so they compare only between sites with like neighbours, and to about 0.03 electron. In our tests such counts followed large changes of a gradient, but not always those of about 10%.", "The remaining notes are on the crystal's structure and ground state.", "Its volume ends 9% smaller than in the measured structure from which it began. The calculation leaves out thermal and zero-point expansion.", "In our tests on crystals of molecules, so narrow a gap in r²SCAN+rVV10 was typically 25 to 40% narrower than HSE06's, which may itself be too narrow."]}, "run_times": {"this_property": ["r²SCAN+rVV10 single point with electric field gradients (46 atoms, 112 k-points): 19 s on 16 vCPUs (AMD EPYC).", "r²SCAN+rVV10 single point (46 atoms, 112 k-points): 28 s on 16 vCPUs (AMD EPYC).", "Together these used 13 vCPU-minutes."]}}